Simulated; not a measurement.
{"formula": "Zr6N5", "space_group": "C2/m", "property": "plasma frequency and Fermi velocity", "method": {"name": "r²SCAN", "program": "The DFT code and BoltzTraP2 26.3.1", "known_error": "In our tests on 28 metals, its plasma frequencies missed the measured ones by 13% in the median and were mostly too high, most of all in the magnets Fe and FeSn, at 1.7 and 2.6 times the measured."}, "notes": ["BoltzTraP2 interpolated the bands from 2846 irreducible k-points. The sums over the Fermi surface are at 300 K, without spin–orbit coupling. The plasma frequency is Drude's, unscreened. All electrons are taken to have one mean free path λ, which isn't calculated. Correlations that make electrons heavier are left out."], "values": {"plasma_frequency_eV": 3.74, "rms_fermi_velocity_1e5_m_per_s": 4.38, "resistivity_times_mean_free_path_1e-16_ohm_m2": 16.7, "lowest_plasma_frequency_eV": 3.21, "highest_plasma_frequency_eV": 4.01, "resistivity_times_mean_free_path_along_best_axis_1e-16_ohm_m2": 14.8, "resistivity_times_mean_free_path_along_worst_axis_1e-16_ohm_m2": 21.1}, "structure": {"cell": {"a": 5.633, "b": 9.739, "c": 5.622, "beta": 109.63}, "sites": [["Zr", "4i", 0.2413, 0, 0.7581], ["Zr", "8j", 0.2449, 0.1727, 0.2466], ["N", "2a", 0, 0, 0], ["N", "4g", 0, 0.334, 0], ["N", "4h", 0, 0.1644, 0.5]], "relaxed_in": "r²SCAN", "starting_structure": "a calculated one, made by putting other elements into a structure from the Materials Project or the Crystallography Open Database and relaxing it with the learned potential PET-OMat"}, "ground_state": {"method": "r²SCAN", "program": "dft", "energy_above_hull_meV_per_atom": 0, "magnetic_order": "none"}, "notes_on_the_results": {"notes": ["The plasma frequency is 4.01 eV along b, 3.94 at 7° from a and 3.21 at 7° from the normal to the ab plane, with a root mean square of 3.74.", "The resistivity times λ is 14.8 × 10⁻¹⁶ Ω m² along b, 15.6 at 7° from a and 21.1 at 7° from the normal to the ab plane, with a harmonic mean of 16.7."]}, "run_times": {"this_property": ["r²SCAN single point with band energies, 8 runs (11 atoms, 288 k-points): from 10 s (bands at 165 k-points) to 21 s (bands at 1,423 k-points) on 16 vCPUs (AMD EPYC), summing to 1.9 min.", "BoltzTraP2, band interpolation and Boltzmann transport, 4 runs (11 atoms, 6 bands): from 4 s (165 irreducible k-points) to 46 s (2,846 irreducible k-points) on 4 vCPUs (AMD EPYC), summing to 64 s.", "Together these used 35 vCPU-minutes."]}}